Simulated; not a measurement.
{"formula": "Cs2CrU2S6", "space_group": "C2/m", "property": "magnetic ground state among collinear orders", "method": {"name": "r²SCAN+rVV10", "program": "dft", "known_error": "On compounds of Ce, Yb and the actinides in our tests, it told rightly whether a magnet has a net moment or is an antiferromagnet in 29 of 41, and gave moments to 30 of 43 that have no magnetic order. Its competing phases and elements may have used any of our builds. Put on one zero, their energies agreed within 0.13 meV per atom in nine of ten, but about one magnetic run in fifty ended in another state."}, "notes": ["The moments are spins alone, and a site's is that within a sphere whose radius is about 0.4 of its atom's shortest bond.", "A label such as S1 counts that element's sites, in the structure's order.", "The values with spin–orbit coupling rest on a further run, with no atom moved and the spins started along c. All the others leave it out. A small change in an actinide's spin doesn't show that the coupling matters little.", "The polarisation is averaged over about 0.1 eV.", "A partly filled 5f shell has several states in r²SCAN, and a calculation can end in one that is up to 0.1 eV per atom above the lowest, with another gap and another ranking of the magnetic orders.", "The moments on uranium are the spins alone, without the orbital moment, which opposes the spin and is usually as large or larger. The real moments on uranium, and their order, may be quite different, or they may vanish.", "Without a U, r²SCAN+rVV10 can turn an insulating sulfide or selenide with moments into a metal, as r²SCAN did GaV₄S₈ in our tests, though most such metals had no gap in HSE06 either.", "r²SCAN+rVV10 can give a metal moments that are too large, or that the real one lacks, and can choose the wrong order."], "caution": "Some of these results are doubtful; see the notes after them.", "values": {"magnetic_order": "ferromagnetic", "kind_of_order_is_decided_in_this_method": false, "net_moment_μB_per_formula_unit": 8.0, "magnetisation_T": 0.29, "site_moments_μB": {"Cr": 3.35, "U": 2.0, "S1": -0.08, "S2": -0.07}, "spin_polarisation_at_fermi_level_percent": 100, "whole_band_gap_of_the_insulating_spin_eV": 3.21, "with_spin_orbit": {"sizes_of_spin_moments_μB": {"Cr": 3.36, "U": 1.85}, "net_spin_moment_μB_per_formula_unit": 7.77}, "without_it_on_the_same_k_points": {"sizes_of_spin_moments_μB": {"Cr": 3.35, "U": 2.0}, "net_spin_moment_μB_per_formula_unit": 8.0}, "list_of_orders": [{"order": "spins opposed in none of the U–U pairs at 3.90 Å, none of the Cr–U pairs at 3.92 Å and all of the U–U pairs at 8.47 Å", "energy_meV_per_magnetic_atom": -41}, {"order": "parallel spins", "energy_meV_per_magnetic_atom": 0}, {"order": "spins opposed in none of the U–U pairs at 3.90 Å, all of the Cr–U pairs at 3.92 Å and all of the U–U pairs at 8.47 Å", "energy_meV_per_magnetic_atom": 4.7}, {"order": "Cr opposed to U (spins opposed in none of the U–U pairs at 3.90 Å, all of the Cr–U pairs at 3.92 Å and none of the U–U pairs at 8.47 Å)", "energy_meV_per_magnetic_atom": 46}, {"order": "spins opposed in all of the U–U pairs at 3.90 Å, 1/3 of the Cr–U pairs at 3.92 Å and none of the U–U pairs at 8.47 Å", "energy_meV_per_magnetic_atom": 51}]}, "structure": {"cell": {"a": 6.772, "b": 11.769, "c": 8.482, "beta": 105.52}, "sites": [["Cs", "4g", 0, 0.1632, 0], ["Cr", "2c", 0, 0, 0.5], ["U", "4h", 0, 0.3324, 0.5], ["S", "4i", 0.2526, 0, 0.3352], ["S", "8j", 0.2265, 0.1645, 0.6797]], "relaxed_in": "r²SCAN+rVV10", "starting_structure": "a calculated one from the Alexandria database"}, "ground_state": {"method": "r²SCAN+rVV10", "program": "dft", "energy_above_hull_meV_per_atom": 56}, "notes_on_the_results": {"notes": ["By their coarse meshes of k-points, the list's energies can be several meV off.", "The magnetic order is undecided, since the lowest states are too close to rank with confidence. One of them has opposed spins and no net moment, and the values are for another.", "This is the lowest state found from 11 collinear starts. The list's distances and energies, per Cr or U atom, are from rougher runs with fewer k-points, on the structure relaxed from parallel spins. With the two compared states relaxed and with the full k-points, the best other state lies 0.2 meV per Cr or U atom higher. The list leaves out further states, from +41 up.", "The rougher runs and the final ones disagree by far more than their k-points explain, so they probably reached different fillings of the orbitals. So the differences from parallel spins in the list aren't couplings of the spins, and the order is in doubt.", "It is a half-metal, with its gap in the minority spin. r²SCAN puts the filled 5f levels of uranium too high and the empty ones too low, which can close a gap, and then makes its magnetic order and spin polarisation unreliable.", "Spin–orbit coupling takes the ground state's density of states at the Fermi level from 0.27 to 0.19 per eV per atom."]}}